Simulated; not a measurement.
{"formula": "Ag3Ga(PO4)2", "space_group": "C2/m", "property": "Seebeck coefficient against doping and temperature", "of": {"carriers": "holes"}, "method": {"name": "Boltzmann equation at a constant relaxation time, on HSE06's bands with spin–orbit coupling, as our own script fitted them to its levels and r²SCAN's", "program": "The DFT code and BoltzTraP2 26.3.1", "known_error": "In our only tests with gaps over 1 eV in r²SCAN, on three oxides and TiCoSb, whose gaps reach 2.2 eV, it fell short of all 14 measured coefficients, typically by a third."}, "notes": ["BoltzTraP2 interpolated the bands from 249 k-points that symmetry leaves distinct, and misses further points near the edges by about 1 meV.", "Each mass is that of one parabolic band with as many holes and the same conductivity or Seebeck coefficient.", "The values without an axis are for grains of all orientations side by side. In so low a symmetry the axes are the conductivity's principal ones, which are found anew at each doping and temperature.", "While one sign of carrier conducts, the coefficient depends on how the relaxation time changes with energy, and not on its length. The second set of values has scattering in proportion to the density of states, which in doped crystals missed measurements by more, nearly always falling short, and sometimes had the wrong sign.", "Doping only moves the Fermi level in the static crystal's bands, which is crude at 10²¹ per cm³. Phonon drag and polarons are left out, and whether the crystal can be so doped or so heated isn't calculated.", "The remaining notes are on the crystal's structure and ground state.", "r²SCAN puts Cu's and Ag's filled d levels too high, so such a compound's gap is typically 0.8 to 1.5 eV too narrow, and can close."], "caution": "Some of these results are doubtful; see the notes after them.", "values": {"net_doping_per_cm3": [1e+18, 1e+19, 1e+20, 1e+21], "seebeck_coefficient_microvolt_per_K": {"300 K": [741, 543, 346, 154], "600 K": [790, 591, 393, 192], "900 K": [804, 606, 407, 204]}, "seebeck_coefficient_with_scattering_by_density_of_states_microvolt_per_K": {"300 K": [692, 493, 297, 116], "600 K": [766, 568, 370, 175], "900 K": [796, 597, 399, 199]}, "seebeck_coefficient_by_axis_microvolt_per_K": {"best conducting": {"300 K": [740, 542, 344, 154], "600 K": [788, 590, 391, 190], "900 K": [802, 603, 404, 201]}, "second": {"300 K": [749, 551, 353, 160], "600 K": [795, 597, 398, 197], "900 K": [810, 612, 413, 211]}, "third": {"300 K": [739, 540, 343, 150], "600 K": [790, 592, 393, 193], "900 K": [810, 612, 413, 212]}}, "conductivity_over_relaxation_time_1e18_per_ohm_m_s": {"300 K": [0.0074, 0.074, 0.74, 6.6], "600 K": [0.0051, 0.051, 0.5, 4.6], "900 K": [0.0037, 0.037, 0.37, 3.4]}, "conductivity_over_relaxation_time_by_axis_1e18_per_ohm_m_s": {"best conducting": {"300 K": [0.016, 0.16, 1.6, 14], "600 K": [0.011, 0.11, 1.1, 10], "900 K": [0.008, 0.08, 0.8, 7.3]}, "second": {"300 K": [0.004, 0.04, 0.4, 3.7], "600 K": [0.0029, 0.029, 0.29, 2.6], "900 K": [0.0022, 0.022, 0.22, 2.0]}, "third": {"300 K": [0.0021, 0.021, 0.2, 1.8], "600 K": [0.0014, 0.014, 0.14, 1.3], "900 K": [0.001, 0.01, 0.1, 0.95]}}, "fermi_level_below_the_valence_band_top_eV": {"300 K": [-0.17, -0.11, -0.04, 0.03], "600 K": [-0.39, -0.27, -0.15, -0.02], "900 K": [-0.62, -0.44, -0.26, -0.07]}, "conductivity_mass_in_electron_masses": {"300 K": [3.8, 3.8, 3.8, 4.2], "600 K": [5.5, 5.5, 5.6, 6.1], "900 K": [7.5, 7.5, 7.6, 8.2]}, "seebeck_mass_in_electron_masses": {"300 K": [6.8, 6.8, 6.8, 6.4], "600 K": [5.0, 5.0, 4.9, 4.5], "900 K": [3.7, 3.7, 3.7, 3.3]}, "highest_power_factor_over_relaxation_time_1e10_W_per_m_K2_s": {"300 K": 16, "600 K": 17, "900 K": 14}, "doping_at_that_power_factor_per_cm3": {"300 K": 8e+20, "600 K": 1e+21, "900 K": 1e+21}, "seebeck_coefficient_at_that_power_factor_microvolt_per_K": {"300 K": 176, "600 K": 196, "900 K": 204}, "gap_of_these_bands_eV": 3.15}, "structure": {"cell": {"a": 8.454, "b": 5.277, "c": 7.443, "beta": 95.47}, "sites": [["Ag", "2a", 0, 0, 0], ["Ag", "4i", 0.3493, 0, 0.8403], ["Ga", "2c", 0, 0, 0.5], ["P", "4i", 0.3351, 0, 0.3042], ["O", "4i", 0.2215, 0, 0.4496], ["O", "4i", 0.2455, 0, 0.1132], ["O", "8j", 0.055, 0.2632, 0.6851]], "relaxed_in": "r²SCAN", "starting_structure": "a calculated one, made by putting other elements into a structure from the Materials Project or the Crystallography Open Database and relaxing it with the learned potential PET-OMat"}, "ground_state": {"method": "r²SCAN", "program": "dft", "energy_above_hull_meV_per_atom": 14, "magnetic_order": "none"}, "notes_on_the_results": {"notes": ["The bands are r²SCAN's, corrected by a fit to HSE06's own levels at 41 k-points. Near the edges the fit misses a point that is left out of it by about 2 meV, on average.", "The bands have a gap of 3.15 eV, against a gap of 1.97 eV in r²SCAN with spin–orbit coupling.", "Within 0.3 eV of their top, the valence bands have maxima at a point near k = (0, 0.64, 0.5) (2 valleys). Here k is in the reciprocal axes of the conventional cell. Valleys with a barrier of under 15 meV between them count as one.", "The highest power factor is sought among the dopings of 10¹⁷ to 10²¹ per cm³ that give the coefficient the carriers' own sign, and leave the Fermi level within 0.5 eV of the gap. At 900 K it is still rising at one of those limits."]}, "run_times": {"this_property": ["r²SCAN+SOC single point with band energies, 6 runs (14 atoms, 63 k-points): from 14 s (bands at 11 k-points) to 36 s (bands at 72 k-points) on 16 vCPUs (Intel Xeon), summing to 2.4 min.", "Gaussian-process model of a hybrid's correction to the bands, 3 runs: 1 to 2 s each on 4 vCPUs (Intel Xeon), summing to 4 s.", "HSE06+SOC single point with band energies, 2 runs (14 atoms, 24 k-points, light settings): 85 s (bands at 12 k-points) and 2.3 min (bands at 18 k-points) on 16 vCPUs (Intel Xeon).", "BoltzTraP2, band interpolation and Boltzmann transport (14 atoms, 8 bands, 249 irreducible k-points): 6 s on 4 vCPUs (Intel Xeon).", "BoltzTraP2, band interpolation and search for valleys (14 atoms, 8 bands, 249 irreducible k-points): 3 s on 4 vCPUs (Intel Xeon).", "Together these used 99 vCPU-minutes."]}}